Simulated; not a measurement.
{"formula": "Ca3In2Ga9", "space_group": "Immm", "property": "relaxed structure and formation energy", "method": {"name": "r²SCAN", "program": "dft", "known_error": "On alloys and other crystals with few anions or none in our tests, it missed measured formation enthalpies by 0.05 eV per atom and volumes by 1.5% on average. Its competing phases and elements may have used any of our builds. Put on one zero, their energies agreed within 0.13 meV per atom in nine of ten, but about one magnetic run in fifty ended in another state."}, "notes": ["A learned potential took the relaxation's first steps, and DFT finished it. No distortion of lower symmetry was looked for, except any that an order of spins or orbitals brings, so the crystal may be unstable against one.", "The hull is built from a list of measured and predicted phases of these elements, in the same method. Most of those were relaxed by a learned potential and then loosely by DFT, which in a few left the potential's cell as it was.", "The states at the Fermi level are averaged over about 0.1 eV.", "A label such as Ca1 counts that element's sites, in the structure's order.", "The formation energy is relative to fcc Ca, tetragonal In and α-Ga.", "Our list of phases has no other structure of this formula, so none was compared."], "values": {"formation_energy_eV_per_atom": -0.379, "energy_above_hull_meV_per_atom": 55, "cohesive_energy_eV_per_atom": 2.99, "band_gap_eV": 0.0, "states_at_fermi_level_per_eV_per_atom": 0.34, "unenhanced_sommerfeld_coefficient_mJ_per_K2_per_mol_of_atoms": 0.79, "density_g_per_cm3": 5.52, "volume_Å3_per_atom": 21.02, "magnetic_order": "none", "dimensions_of_bonding": 3, "is_polar": false, "nearest_neighbours_Å": {"Ga–Ga": 2.5, "In–Ga": 2.8, "Ca–Ga": 3.19}, "neighbours": {"Ca1": "12 Ga (8 at 3.33 and 4 at 3.47 Å) and 4 In at 3.65 Å", "Ca2": "12 Ga at 3.19 to 3.48 Å and 2 In at 3.29 Å", "In": "8 Ga (2 at 2.80, 4 at 3.01 and 2 at 3.05 Å) and 4 Ca (2 at 3.29 and 2 at 3.65 Å) [distorted cuboctahedron]", "Ga1": "4 In at 3.05 Å, 4 Ga at 3.18 Å and 4 Ca at 3.27 Å [cuboctahedron]", "Ga2": "6 Ga (3 at 2.62 to 2.63 and 3 at 3.18 to 3.31 Å), 2 In at 3.01 Å and 4 Ca (2 at 3.22, 1 at 3.47 and 1 at 3.48 Å) [distorted cuboctahedron]", "Ga3": "4 Ga (1 at 2.50, 2 at 2.62 and 1 at 2.63 Å), 1 In at 2.80 Å and 4 Ca (2 at 3.19 and 2 at 3.33 Å)"}, "lowest_mixture_of_other_formulas": [{"formula": "CaGa4", "space_group": "I4/mmm", "share_of_atoms": 0.804, "formation_energy_eV_per_atom": -0.422, "structure_is_from": "the Materials Project"}, {"formula": "CaIn2", "space_group": "P6_3/mmc", "share_of_atoms": 0.161, "formation_energy_eV_per_atom": -0.594, "structure_is_from": "the Materials Project"}, {"formula": "In", "share_of_atoms": 0.036}], "energy_above_that_mixture_meV_per_atom": 55}, "structure": {"cell": {"a": 4.277, "b": 10.26, "c": 13.408}, "sites": [["Ca", "2a", 0, 0, 0], ["Ca", "4i", 0, 0, 0.3158], ["In", "4h", 0, 0.2122, 0.5], ["Ga", "2d", 0.5, 0, 0.5], ["Ga", "8l", 0, 0.2683, 0.157], ["Ga", "8l", 0, 0.378, 0.3345]], "relaxed_in": "r²SCAN", "before_relaxation": {"source": "a calculated one from the Alexandria database", "space_group": "Immm", "cell": {"a": 4.327, "b": 10.417, "c": 13.538}, "sites": [["Ca", "2a", 0, 0, 0], ["Ca", "4i", 0, 0, 0.3143], ["In", "4h", 0, 0.2109, 0.5], ["Ga", "2d", 0.5, 0, 0.5], ["Ga", "8l", 0, 0.2698, 0.1575], ["Ga", "8l", 0, 0.3779, 0.3358]]}}, "notes_on_the_results": {"notes": ["No moments survive from a start with parallel spins."]}, "run_times": {"relaxation_and_ground_state": ["The learned potential PET-MAD, first guess at the structure, which DFT may not use (14 atoms): 9 s on 4 vCPUs (Intel Xeon).", "r²SCAN single point, 2 runs (14 atoms): 22 s (135 k-points, light settings) and 28 s (40 k-points, spin-polarised) on 4 vCPUs (Intel Xeon).", "r²SCAN single point, 2 runs (14 atoms): 9 s (288 k-points) and 13 s (135 k-points, spin-polarised, light settings) on 16 vCPUs (Intel Xeon).", "r²SCAN relaxation, 2 runs (14 atoms, 5 steps): 13 s (135 k-points) and 35 s (288 k-points) on 16 vCPUs (Intel Xeon).", "r²SCAN single point with band energies (14 atoms, 160 k-points, bands at 148 k-points): 45 s on 16 vCPUs (Intel Xeon).", "Together these used 35 vCPU-minutes."]}}